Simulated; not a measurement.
{"formula": "BaSrTeS", "space_group": "R3m", "property": "relaxed structure and formation energy", "method": {"name": "r²SCAN+rVV10", "program": "dft"}, "notes": ["A learned potential took the relaxation's first steps, and DFT finished it. No distortion of lower symmetry was looked for, except any that an order of spins or orbitals brings, so the crystal may be unstable against one.", "The values with spin–orbit coupling rest on a further run, with no atom moved. All the others leave it out.", "The hull is built from a list of measured and predicted phases of these elements, in the same method. Most of those were relaxed by a learned potential and then loosely by DFT, which in a few left the potential's cell as it was.", "Our list of phases has no other structure of this formula, so none was compared.", "The gap in r²SCAN+rVV10 is typically 20 to 30% too narrow, by our tests.", "With spin–orbit coupling a gap in r²SCAN+rVV10 is usually too narrow, so it needn't be nearer the real one than the gap without."], "values": {"formation_energy_eV_per_atom": -2.227, "energy_above_hull_meV_per_atom": 75, "cohesive_energy_eV_per_atom": 4.66, "band_gap_eV": 1.9, "gap_is_direct": false, "least_direct_gap_eV": 2.39, "density_g_per_cm3": 4.61, "volume_Å3_per_atom": 34.64, "magnetic_order": "none", "formation_energy_with_spin_orbit_eV_per_atom": -2.223, "band_gap_with_spin_orbit_eV": 1.67, "least_direct_gap_with_spin_orbit_eV": 2.28, "dimensions_of_bonding": 3, "is_polar": true, "nearest_neighbours_Å": {"Sr–S": 3.12, "Ba–S": 3.21, "Sr–Te": 3.3}, "neighbours": {"Ba": "3 S at 3.21 Å and 3 Te at 3.44 Å [BaS₃Te₃ octahedron, angles 84 to 92°]", "Sr": "3 S at 3.12 Å and 3 Te at 3.30 Å [SrS₃Te₃ octahedron, angles 88 to 95°]", "Te": "3 Sr at 3.30 Å and 3 Ba at 3.44 Å", "S": "3 Sr at 3.12 Å and 3 Ba at 3.21 Å"}, "lowest_mixture_of_other_formulas": [{"formula": "BaTe", "space_group": "Fm-3m", "share_of_atoms": 0.5, "formation_energy_eV_per_atom": -2.114, "structure_is_from": "the Materials Project"}, {"formula": "SrS", "space_group": "Fm-3m", "share_of_atoms": 0.5, "formation_energy_eV_per_atom": -2.489, "structure_is_from": "the Materials Project"}], "energy_above_that_mixture_meV_per_atom": 75}, "structure": {"cell": {"a": 4.596, "c": 22.72}, "sites": [["Ba", "3a", 0, 0, 0], ["Sr", "3a", 0, 0, 0.4846], ["Te", "3a", 0, 0, 0.2372], ["S", "3a", 0, 0, 0.7459]], "relaxed_in": "r²SCAN+rVV10", "before_relaxation": {"source": "a calculated one from the Alexandria database", "space_group": "R3m", "cell": {"a": 4.636, "c": 22.969}, "sites": [["Ba", "3a", 0, 0, 0], ["Sr", "3a", 0, 0, 0.4848], ["Te", "3a", 0, 0, 0.2373], ["S", "3a", 0, 0, 0.7461]]}}, "notes_on_the_results": {"notes": ["Through its 3 Te and 3 S, Ba shares edges with 6 Ba and 6 Sr, and corners with 6 Sr. Through its 3 Te and 3 S, Sr shares edges with 6 Ba and 6 Sr, and corners with 6 Ba.", "The formation energy is relative to bcc Ba, fcc Sr (ferromagnetic in r²SCAN+rVV10, unlike the real metal; the moments lower that metal by about 8 meV per Sr atom), trigonal Te and orthorhombic S₈.", "No moments survive from a start with parallel spins.", "The band gap is indirect, from Γ to the zone-boundary point k = (0, 0.5, 1). The least direct gap lies at the zone-boundary point k = (0, 0.5, 1). Here k is in the reciprocal axes of the conventional cell."], "on_the_method": {"known_error": "On compounds with a large volume per atom in our tests, it missed measured formation enthalpies by 0.06 eV per atom and volumes by 1.7% on average. Its competing phases and elements may have used any of our builds. Put on one zero, their energies agreed within 0.13 meV per atom in nine of ten, but about one magnetic run in fifty ended in another state."}}, "run_times": {"relaxation_and_ground_state": ["The learned potential PET-MAD, first guess at the structure, which DFT may not use (4 atoms): 11 s on 4 vCPUs (AMD EPYC).", "r²SCAN+rVV10 single point, 3 runs (4 atoms): from 7 s (64 k-points, spin-polarised) to 9 s (256 k-points) on 4 vCPUs, summing to 23 s.", "r²SCAN+rVV10 relaxation (4 atoms, 64 k-points, 4 steps): 7 s on 4 vCPUs (Intel Xeon).", "r²SCAN+rVV10 single point with band energies, 2 runs (4 atoms, 64 k-points): 9 s (bands at 9 k-points) and 10 s (bands at 48 k-points) on 4 vCPUs (AMD EPYC).", "r²SCAN+rVV10+SOC single point with band energies (4 atoms, 49 k-points, bands at 9 k-points): 10 s on 4 vCPUs (AMD EPYC).", "r²SCAN+rVV10+SOC single point with band energies (4 atoms, 49 k-points, with a search for the band edges over many further k-points): 9 s on 16 vCPUs (AMD EPYC).", "Together these used 7.1 vCPU-minutes."]}}